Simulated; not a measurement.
{"material": "Ni₂In on 6H-SiC(0001)", "family": "contacts to silicon carbide", "design": {"semiconductor": "6H-SiC", "face": "(0001)", "contact": "Ni2In"}, "name": "Ni₂In on 6H-SiC(0001)", "semiconductor": "6H-SiC", "semiconductor_face": "(0001)", "contact": "Ni2In", "contact_structure": "relaxed from COD 7063465", "contact_space_group": "P6_3/mmc", "spin": "none, so any magnetic order is left out", "terminating_element": null, "segregated_element": null, "method": "Periodic cells of alternating semiconductor and contact, each with two interfaces and its own orientation of the contact, which takes the strain. The learned potential PET-MAD chose each cell's endings and arrangement. Our DFT code then relaxed all but the semiconductor's middle in r²SCAN (PAW, 480 eV). A barrier joins r²SCAN's Fermi level to the bulk's HSE06 band edges through the electrostatic potential in that middle, with spin–orbit coupling in the valence edge. It is the named face's, and the interface energy is the mean of that face's and the opposite one's. The interface energy is against the bulk semiconductor and a bulk supercell of the strained contact that is free to distort, at the chemical potentials given, which are in the middle of any range that is left free, and against the pure element for any added atoms. That supercell has the area in which the cell was searched, and is at least 8 Å thick. The interface energy with no reservoir has each cell at the potentials that favour it least, of those that the two crystals allow. A relaxation has settled once its forces are under 0.12 eV/Å and the next step promises under 0.03 eV, or once they are under 0.35 eV/Å and two steps have gained under 0.03 eV.", "check_against_measurements": {"summary": "This method failed its comparison with measurements on such contacts. Against 8 published barriers of cleanly laid or reacted contacts on bare 6H-SiC, it was 0.39 eV off (root mean square), and 0.18 eV too high on average. Seven more, on oxygen-covered 3C-SiC, were 0.71 eV too low. Over all 15, the difference between two contacts was 0.51 eV off, which is worse than the 0.41 eV of predicting none, and had the right sign in only 12 of 23 pairs that differ by 0.2 eV or more. Most compounds, and interface energies, are unchecked. The calculated gaps are 0.11 to 0.14 eV under the measured ones in Hara's thesis (Kyoto University). So these values are this method's, and aren't known to be a real contact's.", "properties": {}}, "notes": ["with one cell, the barrier is that of the arrangement found, and another search could give a different one", "on this polar face the barrier is rough, as the potential's slope in the semiconductor's middle is followed in a straight line to the face", "every interface is clean and at 0 K; the search lets the outer 3 to 4 Å of each crystal mix, which for a reactive metal can take up most or all of the contact, as that may be only 11 Å thick", "the search is short and can miss the lowest arrangement, and the barriers have no image lowering or band bending", "the k-mesh is shifted to leave out the zone's centre, so states at a band's very edge aren't sampled; a negative barrier means that the Fermi level lies in the band, and its size is rough", "VASP supplied the band edges' small steps from the k-mesh to the true extrema, and the spin–orbit shift", "the search could add or remove outer atoms, so the element that meets the contact needn't be the one that usually ends this face"], "electron_barrier_eV": 1.17, "hole_barrier_eV": 1.74, "hse06_band_gap_eV": 2.91, "interface_energy_J_per_m2": 0.93, "interface_energy_with_no_reservoir_J_per_m2": 1.28, "values_are": "means over the cells", "cells_without_a_result": 0, "barrier_standard_error_eV": 0.27, "barrier_standard_error_is": "from the 0.27 eV by which such a contact's cells usually scatter", "chemical_potentials_against_the_elements_eV": {"Si": -0.36, "C": -0.36, "Ni": -0.01, "In": -0.02}, "cells": [{"contact_face": "(10-10)", "contact_strains_percent": [2.8, -3.8], "area_angstrom2": 65.6, "formula": "C64In18Ni41Si72", "electron_barrier_eV": 1.17, "hole_barrier_eV": 1.74, "interface_energy_J_per_m2": 0.93, "rough_electron_barrier_at_the_opposite_face_eV": 1.09, "k_mesh": [6, 2, 1], "largest_force_eV_per_angstrom": 0.094, "relaxation_settled": true, "thickest_mixed_layer_angstrom": 0.0, "contact_atoms": 59, "contact_atoms_over_3.6_angstrom_from_the_semiconductors": 36, "structure_from_the_learned_potential": {"lattice_angstrom": [[0.0, 5.329, 0.0], [-12.307, 0.0, 0.0], [1.928, 1.182, 34.544]], "species": ["Ni", "Ni", "Ni", "In", "In", "In", "In", "In", "In", "Ni", "Ni", "Ni", "Ni", "Ni", "Ni", "Ni", "Ni", "Si", "Si", "Si", "Si", "Si", "Si", "Si", "Si", "C", "C", "C", "C", "C", "C", "C", "C", "Si", "Si", "Si", "Si", "Si", "Si", "Si", "Si", "C", "C", "C", "C", "C", "C", "C", "C", "Si", "Si", "Si", "Si", "Si", "Si", "Si", "Si", "C", "C", "C", "C", "C", "C", "C", "C", "Si", "Si", "Si", "Si", "Si", "Si", "Si", "Si", "C", "C", "C", "C", "C", "C", "C", "C", "Si", "Si", "Si", "Si", "Si", "Si", "Si", "Si", "C", "C", "C", "C", "C", "C", "C", "C", "Si", "Si", "Si", "Si", "Si", "Si", "Si", "Si", "C", "C", "C", "C", "C", "C", "C", "C", "Si", "Si", "Si", "Si", "Si", "Si", "Si", "Si", "C", "C", "C", "C", "C", "C", "C", "C", "Si", "Si", "Si", "Si", "Si", "Si", "Si", "Si", "C", "C", "C", "C", "C", "C", "C", "C", "Si", "Si", "Si", "Si", "Si", "Si", "Si", "Si", "Ni", "Ni", "Ni", "Ni", "Ni", "Ni", "Ni", "Ni", "Ni", "In", "In", "In", "In", "In", "In", "Ni", "Ni", "Ni", "Ni", "Ni", "Ni", "Ni", "Ni", "Ni", "Ni", "Ni", "Ni", "In", "In", "In", "In", "In", "In", "Ni", "Ni", "Ni", "Ni", "Ni", "Ni", "Ni", "Ni", "Ni"], "cartesian_positions_angstrom": [[-11.68, 2.554, -13.966], [-3.513, 2.504, -13.972], [-7.58, 3.502, -13.761], [-7.484, 0.753, -13.318], [-3.28, 5.256, -13.351], [-11.875, 5.274, -13.319], [-1.442, 2.65, -12.668], [-9.733, 3.008, -12.53], [-5.432, 3.017, -12.515], [-3.254, 3.72, -11.112], [-11.979, 3.718, -11.09], [-7.566, 2.451, -11.114], [-8.88, 0.223, -11.115], [-4.204, 1.032, -11.084], [-1.508, 0.516, -11.057], [-6.463, 5.042, -11.057], [-11.148, 1.08, -11.053], [-6.057, 1.55, -9.817], [-9.377, 1.945, -9.777], [-10.496, 4.581, -9.762], [-4.686, 4.614, -9.767], [-1.484, 4.121, -9.724], [-2.786, 1.933, -9.724], [-7.939, 4.152, -9.703], [-0.285, 1.938, -9.7], [-6.142, 1.744, -7.916], [-4.624, 4.446, -7.894], [-9.246, 1.775, -7.878], [-10.754, 4.477, -7.875], [-1.532, 4.437, -7.851], [-7.71, 4.4, -7.85], [-3.056, 1.79, -7.85], [-0.014, 1.8, -7.83], [-4.611, 2.656, -7.269], [-12.303, 0.016, -7.246], [-3.07, 0.006, -7.251], [-6.166, 5.306, -7.249], [-7.691, 2.631, -7.244], [-10.774, 2.686, -7.243], [-9.23, 0.006, -7.221], [-1.539, 2.676, -7.178], [-9.228, 0.003, -5.338], [-10.768, 2.672, -5.35], [-6.158, 5.322, -5.357], [-7.688, 2.65, -5.353], [-3.08, 5.328, -5.356], [-4.62, 2.664, -5.369], [0.0, 0.004, -5.35], [-1.542, 2.668, -5.312], [-10.77, 4.445, -4.715], [0.002, 1.78, -4.712], [-7.692, 4.434, -4.718], [-9.231, 1.778, -4.715], [-4.617, 4.438, -4.723], [-6.151, 1.77, -4.72], [-1.538, 4.447, -4.711], [-3.083, 1.776, -4.715], [-10.768, 4.441, -2.831], [0.0, 1.776, -2.831], [-7.692, 4.441, -2.831], [-9.23, 1.776, -2.831], [-4.615, 4.441, -2.831], [-6.153, 1.776, -2.831], [-1.538, 4.441, -2.831], [-3.077, 1.776, -2.831], [0.0, 3.553, -2.204], [-1.538, 0.888, -2.204], [-9.23, 3.553, -2.204], [-10.768, 0.888, -2.204], [-6.153, 3.553, -2.204], [-7.692, 0.888, -2.204], [-3.077, 3.553, -2.204], [-4.615, 0.888, -2.204], [0.0, 3.553, -0.317], [-1.538, 0.888, -0.317], [-9.23, 3.553, -0.317], [-10.768, 0.888, -0.317], [-6.153, 3.553, -0.317], [-7.692, 0.888, -0.317], [-3.077, 3.553, -0.317], [-4.615, 0.888, -0.317], [-9.23, 0.0, 0.314], [-10.768, 2.664, 0.314], [-6.153, 5.329, 0.314], [-7.692, 2.664, 0.314], [-3.077, 5.329, 0.314], [-4.615, 2.664, 0.314], [0.0, 0.0, 0.314], [-1.538, 2.664, 0.314], [-9.23, 0.0, 2.206], [-10.768, 2.664, 2.206], [-6.153, 5.329, 2.206], [-7.692, 2.664, 2.206], [-3.077, 5.329, 2.206], [-4.615, 2.664, 2.206], [0.0, 0.0, 2.206], [-1.538, 2.664, 2.206], [0.0, 3.553, 2.831], [-1.538, 0.888, 2.831], [-9.23, 3.553, 2.831], [-10.768, 0.888, 2.831], [-6.153, 3.553, 2.831], [-7.692, 0.888, 2.831], [-3.077, 3.553, 2.831], [-4.615, 0.888, 2.831], [-0.004, 3.549, 4.729], [-1.538, 0.885, 4.728], [-9.234, 3.558, 4.716], [-10.77, 0.889, 4.72], [-6.15, 3.558, 4.716], [-7.692, 0.893, 4.711], [-3.072, 3.55, 4.729], [-4.613, 0.889, 4.72], [-10.776, 4.443, 5.348], [-0.001, 1.77, 5.358], [-7.692, 4.445, 5.331], [-9.231, 1.781, 5.332], [-4.608, 4.443, 5.347], [-6.153, 1.781, 5.331], [-1.538, 4.441, 5.368], [-3.075, 1.77, 5.358], [-7.692, 4.448, 7.213], [-9.228, 1.784, 7.216], [-6.156, 1.784, 7.215], [-10.778, 4.445, 7.241], [-4.606, 4.445, 7.24], [-12.308, 1.766, 7.257], [-3.075, 1.766, 7.256], [-1.538, 4.442, 7.277], [-7.692, 2.677, 7.828], [-6.152, 5.336, 7.835], [-9.232, 5.335, 7.836], [-10.766, 2.666, 7.849], [-4.618, 2.666, 7.847], [-1.538, 2.661, 7.889], [-12.306, 5.325, 7.919], [-3.078, 5.324, 7.916], [-9.228, 0.014, 9.72], [-6.16, 0.016, 9.719], [-7.694, 2.698, 9.723], [-10.747, 2.657, 9.747], [-4.64, 2.657, 9.744], [-1.539, 2.651, 9.783], [-0.002, 5.312, 9.85], [-3.081, 5.311, 9.846], [-9.209, 1.774, 10.35], [-6.177, 1.776, 10.349], [-7.693, 4.489, 10.38], [-3.094, 1.797, 10.401], [-12.289, 1.8, 10.41], [-10.705, 4.409, 10.439], [-4.681, 4.409, 10.432], [-1.54, 4.396, 10.546], [-7.695, 2.658, 11.908], [-11.897, 0.141, 12.067], [-3.492, 0.142, 12.063], [-3.587, 2.83, 12.364], [-11.812, 2.846, 12.38], [-7.703, 0.071, 12.425], [-5.631, 4.116, 12.54], [-9.771, 4.121, 12.559], [-1.545, 4.102, 12.794], [-9.775, 1.436, 13.266], [-5.62, 1.423, 13.25], [-1.539, 1.457, 13.298], [-7.701, 3.725, 14.32], [-3.665, 4.4, 14.432], [-11.756, 4.446, 14.457], [-7.674, 1.087, 14.791], [-3.609, 1.749, 14.77], [-11.794, 1.815, 14.806], [-5.659, 2.802, 15.81], [-9.702, 2.773, 15.827], [-1.578, 2.88, 15.751], [-5.607, 0.189, 15.867], [-9.735, 0.185, 15.793], [-1.58, 0.236, 15.789], [-3.656, 3.954, 16.84], [-7.637, 4.424, 16.655], [-11.78, 3.783, 16.833], [-3.624, 1.35, 17.23], [-7.668, 1.674, 17.236], [-11.794, 1.215, 17.217], [-5.719, 4.015, 18.311], [-9.665, 4.267, 18.158], [-1.559, 4.311, 18.167], [-5.664, 1.273, 18.845], [-9.73, 1.645, 18.794], [-1.57, 1.685, 18.766], [-7.664, 2.787, 19.636], [-11.796, 2.778, 19.399], [-3.646, 2.843, 19.487], [-7.765, 0.167, 19.584], [-11.774, -0.005, 19.53], [-3.54, 0.145, 19.595]]}, "structure_relaxed_in_r2scan": {"lattice_angstrom": [[0.0, 5.329, 0.0], [-12.307, 0.0, 0.0], [1.939, 1.173, 34.498]], "species": ["Ni", "Ni", "Ni", "In", "In", "In", "In", "In", "In", "Ni", "Ni", "Ni", "Ni", "Ni", "Ni", "Ni", "Ni", "Si", "Si", "Si", "Si", "Si", "Si", "Si", "Si", "C", "C", "C", "C", "C", "C", "C", "C", "Si", "Si", "Si", "Si", "Si", "Si", "Si", "Si", "C", "C", "C", "C", "C", "C", "C", "C", "Si", "Si", "Si", "Si", "Si", "Si", "Si", "Si", "C", "C", "C", "C", "C", "C", "C", "C", "Si", "Si", "Si", "Si", "Si", "Si", "Si", "Si", "C", "C", "C", "C", "C", "C", "C", "C", "Si", "Si", "Si", "Si", "Si", "Si", "Si", "Si", "C", "C", "C", "C", "C", "C", "C", "C", "Si", "Si", "Si", "Si", "Si", "Si", "Si", "Si", "C", "C", "C", "C", "C", "C", "C", "C", "Si", "Si", "Si", "Si", "Si", "Si", "Si", "Si", "C", "C", "C", "C", "C", "C", "C", "C", "Si", "Si", "Si", "Si", "Si", "Si", "Si", "Si", "C", "C", "C", "C", "C", "C", "C", "C", "Si", "Si", "Si", "Si", "Si", "Si", "Si", "Si", "Ni", "Ni", "Ni", "Ni", "Ni", "Ni", "Ni", "Ni", "Ni", "In", "In", "In", "In", "In", "In", "Ni", "Ni", "Ni", "Ni", "Ni", "Ni", "Ni", "Ni", "Ni", "Ni", "Ni", "Ni", "In", "In", "In", "In", "In", "In", "Ni", "Ni", "Ni", "Ni", "Ni", "Ni", "Ni", "Ni", "Ni"], "cartesian_positions_angstrom": [[-11.701, 2.532, -13.947], [-3.504, 2.456, -13.958], [-7.595, 3.551, -13.703], [-7.514, 0.794, -13.311], [-3.317, 5.227, -13.345], [-11.868, 5.272, -13.316], [-1.454, 2.662, -12.628], [-9.755, 3.036, -12.517], [-5.43, 2.994, -12.52], [-3.264, 3.731, -11.103], [-12.006, 3.754, -11.087], [-7.569, 2.466, -11.123], [-8.885, 0.22, -11.096], [-4.172, 1.045, -11.094], [-1.495, 0.486, -11.05], [-6.451, 5.029, -11.08], [-11.152, 1.125, -11.054], [-6.052, 1.545, -9.836], [-9.347, 1.934, -9.771], [-10.491, 4.591, -9.773], [-4.695, 4.635, -9.767], [-1.502, 4.095, -9.705], [-2.776, 1.936, -9.707], [-7.906, 4.161, -9.696], [-0.304, 1.953, -9.692], [-6.145, 1.741, -7.926], [-4.621, 4.446, -7.896], [-9.24, 1.771, -7.875], [-10.75, 4.474, -7.886], [-1.532, 4.433, -7.844], [-7.707, 4.397, -7.844], [-3.05, 1.791, -7.84], [-0.013, 1.802, -7.83], [-4.61, 2.652, -7.279], [-12.3, 0.017, -7.258], [-3.069, 0.008, -7.255], [-6.163, 5.307, -7.255], [-7.688, 2.631, -7.246], [-10.77, 2.682, -7.249], [-9.229, -0.0, -7.225], [-1.536, 2.674, -7.166], [-9.227, 0.001, -5.336], [-10.765, 2.673, -5.348], [-6.155, 5.324, -5.356], [-7.687, 2.649, -5.349], [-3.078, 5.328, -5.352], [-4.621, 2.663, -5.367], [0.002, 0.003, -5.351], [-1.539, 2.669, -5.3], [-10.77, 4.445, -4.719], [0.005, 1.778, -4.715], [-7.689, 4.434, -4.723], [-9.229, 1.776, -4.719], [-4.616, 4.437, -4.728], [-6.152, 1.77, -4.724], [-1.537, 4.448, -4.714], [-3.083, 1.775, -4.719], [-10.768, 4.441, -2.831], [0.0, 1.776, -2.831], [-7.692, 4.441, -2.831], [-9.23, 1.776, -2.831], [-4.615, 4.441, -2.831], [-6.153, 1.776, -2.831], [-1.538, 4.441, -2.831], [-3.077, 1.776, -2.831], [0.0, 3.553, -2.204], [-1.538, 0.888, -2.204], [-9.23, 3.553, -2.204], [-10.768, 0.888, -2.204], [-6.153, 3.553, -2.204], [-7.692, 0.888, -2.204], [-3.077, 3.553, -2.204], [-4.615, 0.888, -2.204], [0.0, 3.553, -0.317], [-1.538, 0.888, -0.317], [-9.23, 3.553, -0.317], [-10.768, 0.888, -0.317], [-6.153, 3.553, -0.317], [-7.692, 0.888, -0.317], [-3.077, 3.553, -0.317], [-4.615, 0.888, -0.317], [-9.23, 0.0, 0.314], [-10.768, 2.664, 0.314], [-6.153, 5.329, 0.314], [-7.692, 2.664, 0.314], [-3.077, 5.329, 0.314], [-4.615, 2.664, 0.314], [0.0, 0.0, 0.314], [-1.538, 2.664, 0.314], [-9.23, 0.0, 2.206], [-10.768, 2.664, 2.206], [-6.153, 5.329, 2.206], [-7.692, 2.664, 2.206], [-3.077, 5.329, 2.206], [-4.615, 2.664, 2.206], [0.0, 0.0, 2.206], [-1.538, 2.664, 2.206], [0.0, 3.553, 2.831], [-1.538, 0.888, 2.831], [-9.23, 3.553, 2.831], [-10.768, 0.888, 2.831], [-6.153, 3.553, 2.831], [-7.692, 0.888, 2.831], [-3.077, 3.553, 2.831], [-4.615, 0.888, 2.831], [-0.005, 3.55, 4.727], [-1.538, 0.884, 4.725], [-9.234, 3.557, 4.713], [-10.771, 0.89, 4.717], [-6.149, 3.557, 4.713], [-7.692, 0.891, 4.709], [-3.071, 3.55, 4.727], [-4.612, 0.89, 4.717], [-10.776, 4.444, 5.348], [-0.002, 1.771, 5.359], [-7.692, 4.443, 5.331], [-9.23, 1.78, 5.333], [-4.607, 4.444, 5.347], [-6.153, 1.78, 5.332], [-1.538, 4.442, 5.372], [-3.073, 1.771, 5.358], [-7.692, 4.447, 7.21], [-9.225, 1.784, 7.212], [-6.158, 1.784, 7.21], [-10.777, 4.446, 7.235], [-4.606, 4.447, 7.233], [-12.307, 1.769, 7.252], [-3.075, 1.768, 7.25], [-1.537, 4.446, 7.281], [-7.691, 2.677, 7.839], [-6.151, 5.336, 7.836], [-9.232, 5.335, 7.837], [-10.764, 2.666, 7.851], [-4.618, 2.667, 7.847], [-1.538, 2.661, 7.896], [-12.301, 5.328, 7.927], [-3.081, 5.327, 7.924], [-9.229, 0.01, 9.71], [-6.153, 0.012, 9.707], [-7.691, 2.698, 9.73], [-10.74, 2.655, 9.734], [-4.641, 2.656, 9.728], [-1.538, 2.644, 9.784], [0.007, 5.308, 9.853], [-3.082, 5.309, 9.85], [-9.214, 1.764, 10.35], [-6.168, 1.768, 10.347], [-7.689, 4.499, 10.389], [-3.1, 1.802, 10.41], [-12.283, 1.805, 10.413], [-10.693, 4.399, 10.452], [-4.687, 4.4, 10.445], [-1.539, 4.39, 10.558], [-7.7, 2.631, 11.901], [-11.91, 0.168, 12.071], [-3.492, 0.163, 12.08], [-3.578, 2.817, 12.387], [-11.822, 2.829, 12.398], [-7.708, 0.082, 12.428], [-5.624, 4.12, 12.552], [-9.788, 4.131, 12.577], [-1.548, 4.123, 12.817], [-9.778, 1.446, 13.278], [-5.625, 1.43, 13.257], [-1.541, 1.462, 13.322], [-7.695, 3.725, 14.312], [-3.669, 4.399, 14.443], [-11.758, 4.46, 14.452], [-7.676, 1.081, 14.797], [-3.614, 1.744, 14.777], [-11.799, 1.829, 14.825], [-5.673, 2.813, 15.805], [-9.678, 2.779, 15.816], [-1.588, 2.889, 15.761], [-5.605, 0.19, 15.867], [-9.745, 0.178, 15.794], [-1.576, 0.213, 15.777], [-3.665, 3.965, 16.858], [-7.635, 4.428, 16.651], [-11.774, 3.759, 16.814], [-3.622, 1.347, 17.211], [-7.661, 1.688, 17.222], [-11.798, 1.183, 17.204], [-5.726, 4.012, 18.33], [-9.667, 4.263, 18.151], [-1.552, 4.303, 18.162], [-5.663, 1.272, 18.813], [-9.734, 1.628, 18.744], [-1.562, 1.667, 18.729], [-7.672, 2.777, 19.62], [-11.795, 2.749, 19.391], [-3.643, 2.814, 19.455], [-7.768, 0.177, 19.546], [-11.78, -0.025, 19.528], [-3.548, 0.132, 19.55]]}}], "notes_on_the_results": {"notes": ["at this strain the contact's ideal crystal is unstable, and distorts in the cell as it does in the bulk; the interface energy is rough, since a thin film needn't distort just as that bulk does, and each 0.03 eV an atom between them is worth about 0.2 J/m², or 23% of the interface energy", "the search could add or remove atoms at the chemical potentials given, as if from a reservoir, and the interface energy includes what that gained; had the two crystals been their only source, with pure elements left over, the same cells would give 1.28 J/m², or less if those elements reacted in turn"]}, "run_times": ["structure search with the learned potential PET-MAD, 2 runs (179 to 195 atoms): 1,187 to 1,357 s each on 16 vCPUs (AMD EPYC).", "r²SCAN relaxation in our DFT code (195 atoms): 160 s on 16 vCPUs (AMD EPYC).", "r²SCAN single point in our DFT code (195 atoms): 1,663 s on 16 vCPUs (Intel Xeon).", "relaxation of the strained bulk contact with the learned potential PET-MAD (6 atoms): 15 s on 4 vCPUs (AMD EPYC).", "relaxations of a shaken bulk supercell with the learned potential PET-MAD (72 atoms): 104 s on 16 vCPUs (Intel Xeon).", "r²SCAN relaxation of a bulk supercell of the contact in our DFT code (72 atoms): 83 s on 16 vCPUs (Intel Xeon).", "r²SCAN single point of a bulk supercell of the contact in our DFT code, 2 runs (72 atoms): 37 to 57 s each on 16 vCPUs (AMD EPYC, Intel Xeon).", "r²SCAN single points of the bulk references in our DFT code (6 atoms): 6 s on 16 vCPUs (Intel Xeon)."]}